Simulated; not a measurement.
{"formula": "TaCrCo", "space_group": "Imma", "property": "orbital make-up of the electronic states", "method": {"name": "r²SCAN, with Löwdin's projections of the states", "program": "our DFT code", "known_error": "In our tests on 61 crystals, our DFT code and VASP agreed within 0.05 eV on a centre and 1 point on a share nine times in ten, but another choice of orbitals often changes a share by 10 to 60% of itself, and typically moves a centre by 0.1 eV, or by 0.3 for an early metal's d and 0.7 for a metal's p."}, "notes": ["Our DFT code projects the states on free atoms' orbitals, made orthogonal by Löwdin's method, and our own script averages over energy, so counts and shares are approximate.", "A shell's centre is the mean energy of the middle 80% of its filled states, over all its element's atoms, and its marks are the means around their 10% and 90% points. Its count includes its share of the bonds, so a formally empty shell has one too.", "Energies are from the Fermi level, and states are counted down to −12 eV, or −17 for Ta 5d and Cr 3d. A shell may have gaps between its marks, so its centre is a mean and needn't be a level. Weight in a distant band can pull a mark far out, and the centre too.", "Densities of states are of both spins, and are converged to about 5%, except beside narrow peaks and in dips. Those at the Fermi level are averaged over about 0.1 eV, so beside a steep edge they take in its tail.", "The rest of the states lies in shells that aren't named, such as most elements' outer s, or in no orbital, as between the atoms. Most metals' empty p shells aren't projected on, so their neighbours' counts and shares take in part of that weight.", "These states are calculated without spin–orbit coupling, which would split Ta 5d.", "The remaining notes are on the crystal's structure and ground state.", "r²SCAN puts the magnetic metals Cr, Fe and Co too low in energy beside many of their compounds, so one that has been made can seem unstable, most of all where that element is among its competing phases.", "r²SCAN can give a metal moments that are too large, or that the real one lacks, and can choose the wrong order."], "structure": {"cell": {"a": 4.67, "b": 4.939, "c": 6.898}, "sites": [["Ta", "4e", 0, 0.25, 0.6205], ["Cr", "4c", 0.25, 0.25, 0.25], ["Co", "4a", 0, 0, 0]], "relaxed_in": "r²SCAN", "starting_structure": "a calculated one from the Alexandria database"}, "values": {"filled_shells": {"Ta 5d": {"electrons_per_atom": 4.0, "centre_eV": -2.44, "lower_mark_eV": -4.7, "upper_mark_eV": -0.5}, "Cr 3d": {"electrons_per_atom": 5.2, "centre_eV": -2.19, "lower_mark_eV": -4.4, "upper_mark_eV": -0.5}, "Co 3d": {"electrons_per_atom": 7.7, "centre_eV": -2.55, "lower_mark_eV": -4.2, "upper_mark_eV": -0.8}}, "states_at_the_fermi_level_per_eV_per_atom": 0.91, "mean_states_per_eV_per_atom_in_ranges_from_the_fermi_level": {"−1.5 to 0 eV": 1.08, "−0.3 to 0 eV": 1.0, "0 to 0.3 eV": 0.9, "0 to 1.5 eV": 1.02}, "shares_at_the_fermi_level_percent": {"Ta 5d": 33, "Cr 3d": 31, "Co 3d": 27, "the rest": 9}, "states_at_the_fermi_level_per_eV_per_atom_of_its_element": {"Ta 5d": 0.89, "Cr 3d": 0.85, "Co 3d": 0.74}}, "ground_state": {"method": "r²SCAN", "program": "our DFT code", "energy_above_hull_meV_per_atom": 116, "magnetic_order": "antiferromagnetic"}, "notes_on_the_results": {"notes": ["Within 1.5 eV of the Fermi level the density of states, per eV and atom and averaged over about 0.1 eV, is highest (1.36) at +1.45 eV. Within 1.5 eV of the Fermi level it is lowest (0.77) at +0.40 eV."]}, "run_times": {"this_property": ["Our DFT code, r²SCAN single point with density of states (6 atoms, 891 k-points, 4,864-point k-mesh for the density of states, spin-polarised): 1.9 min on 16 vCPUs (AMD EPYC)."]}}